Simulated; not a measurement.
{"formula": "BaNi2Ir", "space_group": "R3m", "property": "relaxed structure and formation energy", "method": {"name": "r²SCAN", "program": "dft", "known_error": "On magnetic metals in our tests, it missed measured formation enthalpies by 0.08 eV per atom and volumes by 2% on average. Its competing phases and elements may have used any of our builds. Put on one zero, their energies agreed within 0.13 meV per atom in nine of ten, but about one magnetic run in fifty ended in another state."}, "notes": ["A learned potential took the relaxation's first steps, and DFT finished it. No distortion of lower symmetry was looked for, except any that an order of spins or orbitals brings, so the crystal may be unstable against one.", "The hull is built from a list of measured and predicted phases of these elements, in the same method. Most of those were relaxed by a learned potential and then loosely by DFT, which in a few left the potential's cell as it was.", "In our tests the cohesive energies of 22 transition metals missed by 0.4 eV per atom on average, and a compound carries its elements' errors in proportion.", "A label such as Ni1 counts that element's sites, in the structure's order.", "The formation energy is relative to bcc Ba, ferromagnetic fcc Ni and fcc Ir."], "caution": "Some of these results are doubtful; see the notes after them.", "values": {"formation_energy_eV_per_atom": -0.118, "energy_above_hull_meV_per_atom": 43, "cohesive_energy_eV_per_atom": 4.73, "band_gap_eV": 0.0, "states_at_fermi_level_per_eV_per_atom": null, "unenhanced_sommerfeld_coefficient_mJ_per_K2_per_mol_of_atoms": null, "density_g_per_cm3": 8.81, "volume_Å3_per_atom": 21.06, "magnetic_order": "ferromagnetic", "kind_of_order_is_decided_in_this_method": false, "net_moment_μB_per_formula_unit": 0.74, "formation_energy_with_spin_orbit_eV_per_atom": -0.12, "band_gap_with_spin_orbit_eV": 0.0, "states_at_fermi_level_with_spin_orbit_per_eV_per_atom": null, "dimensions_of_bonding": 3, "is_polar": true, "nearest_neighbours_Å": {"Ni–Ir": 2.43, "Ni–Ni": 2.44, "Ba–Ni": 2.9}, "neighbours": {"Ba": "10 Ni (1 at 2.90 and 9 at 3.56 to 3.72 Å) and 4 Ir (1 at 2.99 and 3 at 3.50 Å)", "Ni1": "3 Ni at 2.44 Å, 3 Ir at 2.46 Å and 4 Ba (1 at 2.90 and 3 at 3.56 Å)", "Ni2": "3 Ir at 2.43 Å, 3 Ni at 2.44 Å and 6 Ba (3 at 3.62 and 3 at 3.72 Å)", "Ir": "6 Ni (3 at 2.43 and 3 at 2.46 Å) and 4 Ba (1 at 2.99 and 3 at 3.50 Å)"}, "lowest_mixture_of_other_formulas": [{"formula": "Ba2Ni2Ir", "space_group": "R-3m", "share_of_atoms": 0.417, "formation_energy_eV_per_atom": -0.168, "structure_is_from": "Alexandria"}, {"formula": "Ni", "share_of_atoms": 0.333}, {"formula": "BaIr2", "space_group": "P4_332", "share_of_atoms": 0.25, "formation_energy_eV_per_atom": -0.362, "structure_is_by_analogy": true}], "energy_above_that_mixture_meV_per_atom": 43}, "structure": {"cell": {"a": 4.203, "c": 16.512}, "sites": [["Ba", "3a", 0, 0, 0], ["Ni", "3a", 0, 0, 0.1759], ["Ni", "3a", 0, 0, 0.4957], ["Ir", "3a", 0, 0, 0.8192]], "relaxed_in": "r²SCAN", "before_relaxation": {"source": "a calculated one from the Alexandria database", "space_group": "R3m", "cell": {"a": 4.244, "c": 16.695}, "sites": [["Ba", "3a", 0, 0, 0], ["Ni", "3a", 0, 0, 0.1769], ["Ni", "3a", 0, 0, 0.494], ["Ir", "3a", 0, 0, 0.8173]]}}, "notes_on_the_results": {"notes": ["The values with spin–orbit coupling rest on a further run, with no atom moved and the spins started along c. All the others leave it out. The states vary steeply with energy near the Fermi level, so their average can be far from the density at that level itself.", "Another structure of this formula, one from Alexandria in space group R-3m, lies 17 meV per atom below the crystal. That structure has a formation energy of −0.134 eV per atom and 20.7 Å³ per atom, and is listed with 4 atoms in its primitive cell. On its own mesh of k-points, that structure's gap is zero in r²SCAN.", "The magnetic order is undecided, since the lowest states are too close to rank with confidence. DFT often gives a metal weak moments that the real one lacks, so this one's may not be real.", "No value is given for the states at the Fermi level or the Sommerfeld coefficient, since the states vary too steeply with energy there for an average to describe them."]}, "run_times": {"relaxation_and_ground_state": ["The learned potential PET-OMat, first guess at the structure, which DFT may not use (4 atoms): 7 s on 4 vCPUs (Intel Xeon).", "r²SCAN single point, 12 runs: from 7 s (4 atoms, 108 k-points, spin-polarised) to 22 s (8 atoms, 392 k-points, spin-polarised, light settings) on 4 vCPUs (AMD EPYC), summing to 3.2 min.", "r²SCAN single point, 9 runs (8 atoms, spin-polarised): from 8 s (392 k-points, light settings) to 20 s (1,352 k-points) on 16 vCPUs (AMD EPYC), summing to 2.0 min.", "r²SCAN relaxation (4 atoms, 500 k-points, spin-polarised, 6 steps): 30 s on 4 vCPUs (AMD EPYC).", "r²SCAN relaxation, 3 runs (spin-polarised): from 26 s (4 atoms, 2,704 k-points, 5 steps) to 29 s (4 atoms, 2,560 k-points, 4 steps) on 16 vCPUs (AMD EPYC), summing to 82 s.", "r²SCAN single point with band energies (4 atoms, 2,704 k-points, bands at 264 k-points, spin-polarised): 24 s on 16 vCPUs (AMD EPYC).", "r²SCAN single point with density of states (4 atoms, 1,960 k-points, spin-polarised): 30 s on 16 vCPUs (Intel Xeon).", "r²SCAN+SOC single point with density of states (4 atoms, 1,960 k-points): 38 s on 16 vCPUs (AMD EPYC).", "Together these used 94 vCPU-minutes."]}}